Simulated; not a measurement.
{"property": "how strain changes a point defect's energies", "host": "B2 RuAl", "formula": "RuAl", "defect": "Y on a site of Ru", "symbol": "Y_Ru", "method": "Plane-wave PAW DFT, in a supercell of 128 sites with 6×6×6 k-points, Methfessel–Paxton smearing of 0.2 eV and the defect's own symmetry, at 0 K and without vibrations, dispersion or spin–orbit coupling. It started on that site and was rattled and relaxed, and no other site was searched. PBEsol relaxed the atoms to 0.005 eV/Å without strain, and to 0.01 at each strain of the series. r²SCAN and RPBE each moved the atoms again, without strain. Each method has its own lattice and elastic constants, and its cutoff's middle is 390 eV in PBEsol, 450 eV in r²SCAN and 390 eV in RPBE. Each relaxed cell was searched for lower electronic states of that symmetry. A strained one starts from the unstrained structure and magnetic order, so another form may come lower under strain. Dipoles come from the stress less the perfect supercell's, averaged over the defect's own symmetry.", "known_error": "On about 4×4×4 k-points the main method (PBEsol, or RPBE in Fe, Co and Ni) missed 63 measured volumes of solutes and vacancies in elemental metals by just over 25% of their mean size on average, with every clear sign right, which narrowly fails a mark that was set beforehand. It was worst in iron and for both vacancies that were checked, whose contractions came out about twice the measured ones. No compound was checked. The series' departures from straight lines depend on the k-mesh, and are unsure.", "definitions": "Strain and stress are positive in tension. The conventional cell's a lies along x and its b in the plane of x and y, and tensors are listed as xx, yy, zz, yz, xz and xy. The elastic dipole is minus the formation energy's slope in the strain, with the atoms' chemical potentials fixed. The relaxation volume is that energy's slope in the pressure, where 1 Å³ is 6.24 meV/GPa. It's the crystal's change of volume at a fixed number of sites. An atom's listed neighbours are only its nearest, and may leave out bonds that are over about a tenth longer. Under biaxial strain the crystal is a film on the named plane with a free face, and under uniaxial stress a bar along the named direction with free sides, both by linear elasticity.", "notes": [], "host_crystal": {"space_group": "Pm-3m", "a_b_c_Å": {"PBEsol": [2.976, 2.976, 2.976], "r²SCAN": [2.983, 2.983, 2.983], "RPBE": [3.021, 3.021, 3.021]}, "volume_per_atom_Å3": {"PBEsol": 13.18, "r²SCAN": 13.27, "RPBE": 13.79}, "bulk_modulus_GPa": {"PBEsol": 219, "r²SCAN": 221, "RPBE": 194}, "elastic_constants_in_PBEsol_GPa": {"C11": 337, "C12": 160, "C44": 136}}, "structure_in_PBEsol": {"point_group_within_0.04_Å": "m-3m", "in_words": "One Y has 8 Al at 2.81 Å and 6 Ru at 2.90 Å, and lies on a site of Ru, which in the perfect crystal has 8 neighbours at a mean 2.58 Å.", "nearest_atoms_Å": ["Y 0.00 0.00 0.00", "Al 1.62 1.62 1.62", "Al -1.62 1.62 1.62", "Al 1.62 1.62 -1.62", "Al -1.62 1.62 -1.62", "Al -1.62 -1.62 1.62", "Al 1.62 -1.62 1.62", "Al -1.62 -1.62 -1.62", "Al 1.62 -1.62 -1.62", "Ru 0.00 0.00 2.90", "Ru 2.90 0.00 0.00", "Ru -2.90 0.00 0.00", "Ru 0.00 0.00 -2.90", "Ru 0.00 2.90 0.00", "Ru 0.00 -2.90 0.00"]}, "Bader_charges_and_volumes_in_PBEsol": "Y +1.13 e and 13.7 Å³; the perfect host's Al +1.95 e and 5.3 Å³; the perfect host's Ru -1.95 e and 21.1 Å³", "elastic_dipole_eV": {"PBEsol": [18.7, 18.7, 18.7, 0.0, 0.0, 0.0], "r²SCAN": [20.0, 20.0, 20.0, 0.0, 0.0, 0.0], "RPBE": [18.1, 18.1, 18.1, 0.0, 0.0, 0.0]}, "relaxation_volume_Å3": {"PBEsol": 13.6, "r²SCAN": 14.5, "RPBE": 15.0}, "slopes_of_the_formation_energy": {"meV_per_%_of_biaxial_strain": {"(0 0 1)": {"PBEsol": -196, "r²SCAN": -215, "RPBE": -192}}, "meV_per_%_of_strain_under_uniaxial_stress": {"[1 0 0]": {"PBEsol": -66, "r²SCAN": -74, "RPBE": -66}}}, "agreement_of_the_methods": "Each of the defect's volumes and slopes has 3 methods. Of the 3 that aren't close to zero, they agree on every sign, and their range is a median 11% of the largest size.", "series_in_PBEsol": {"hydrostatic_pressure": {"volume_change_%": [-1.5, 0.0, 1.5], "pressure_GPa": [3.41, 0.0, -3.17], "defect": {"change_in_formation_energy_meV": [282, 0, -278], "mean_distance_from_Y_to_its_8_nearest_Al_Å": [2.788, 2.806, 2.824]}}, "biaxial_strain_on_(0 0 1)": {"strain_%": [-2.0, -1.0, 0.0, 1.0, 2.0], "stress_GPa": [-7.35, -3.56, 0.0, 3.35, 6.53], "volume_change_per_unit_strain": 1.05, "defect": {"change_in_formation_energy_meV": [385, 194, 0, -198, -396], "mean_distance_from_Y_to_its_8_nearest_Al_Å": [2.78, 2.793, 2.806, 2.819, 2.832]}}, "uniaxial_stress_along_[1 0 0]": {"strain_%": [-1.0, 0.0, 1.0], "stress_GPa": [-2.4, 0.0, 2.28], "volume_change_per_unit_strain": 0.36, "defect": {"change_in_formation_energy_meV": [65, 0, -67], "mean_distance_from_Y_to_its_8_nearest_Al_Å": [2.801, 2.806, 2.81]}}}, "run_times": ["PBEsol relaxation, in the DFT code (128 atoms): 82 s on 32 vCPUs (AMD EPYC 9755).", "PBEsol relaxation and search for lower states of the perfect supercell, in the DFT code (128 atoms): 69 s on 32 vCPUs (AMD EPYC).", "PBEsol relaxation and search for lower states, in the DFT code (128 atoms): 1,023 s on 32 vCPUs (Intel Xeon).", "PBEsol relaxations and searches for lower states under strain of the perfect supercell, in the DFT code, 3 runs (128 atoms): 167 to 805 s each on 32 vCPUs (AMD EPYC).", "PBEsol relaxations and searches for lower states under strain, in the DFT code, 3 runs (128 atoms): 818 to 2,534 s each on 32 vCPUs (AMD EPYC, AMD EPYC 9755).", "r²SCAN relaxation and search for lower states of the perfect supercell, in the DFT code (128 atoms): 114 s on 32 vCPUs (AMD EPYC).", "r²SCAN relaxation and search for lower states, in the DFT code (128 atoms): 977 s on 32 vCPUs (Intel Xeon).", "RPBE relaxation and search for lower states of the perfect supercell, in the DFT code (128 atoms): 80 s on 32 vCPUs (AMD EPYC).", "RPBE relaxation and search for lower states, in the DFT code (128 atoms): 570 s on 32 vCPUs (Intel Xeon)."]}